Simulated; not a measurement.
{"what": "Modifying a surface, as before an etch: added HBr, on bare InP(110)", "coverage": "9 HBr molecules in the cell, which is 6.1 per nm², or 3/2 for each (1×1) cell of the unreconstructed face", "series": "The coverage changes, through 1, 3, 6, 9 and 12 in the cell.", "method": "Plane-wave PAW DFT in our DFT code, with a smooth cutoff centred on 570 eV, a Γ-centred 3×3 mesh, a dipole correction, and Gaussian smearing of 0.02 eV, extrapolated to zero. Slabs and gases were relaxed in r²SCAN+rVV10. RPBE, rev-vdW-DF2 and HSE06 are single points on the r²SCAN+rVV10 structures and lattice, and of those only rev-vdW-DF2 has dispersion. The cell keeps the untreated lattice, so a modified layer can be strained. Energies have no zero-point, thermal or spin–orbit terms, and none is a barrier. Each slab's energy had a search for lower electronic states, spin-polarised ones included (a lighter one in HSE06). Each gas is the lowest of a few shapes, in each functional's own lowest spin, which needn't be the measured ground state.", "starting_surface": "In₃₀P₃₀, over 147.0 Å². The slab was cut from the bulk crystal, with 5 atomic layers and a bare, relaxed back. The lowest 2 are held.", "search": "Basin hopping with short anneals, on the learned potentials PET-MAD-XS and PET-MAD-S (1.6), which have no spin, tried 19,289 structures, with the added atoms on the surface, in its bonds and beneath it. From the lowest, 200 more were tried on another learned potential. In at least one round the lowest there didn't count, as part of its layer had come off or stood too high. The lowest structures on like materials, at a neighbouring coverage (after a further search) and with other added elements were also tried here, first on a learned potential. The surface's own atoms could move, but none was added or lost. A structure didn't count if a molecule had come off (but for a hydride that hydrogen bonds hold), if two like added atoms had bonded, if one lay among the held atoms, or if it stood over 6 Å above the starting top. DFT calculated 20 of them and relaxed 16, with PET-MAD-S choosing the optimiser's steps. The lowest in this cell needn't be the real surface's form, nor one that it can reach.", "known_errors": "This kind's check against measurements passed for structures, and missed for energies and levels. In r²SCAN+rVV10, 25 bond lengths of adatoms on metals, Si and Ge were off by a mean 1.3% (0.03 Å), and the commonest site was right in all 30 layers, though for I on Ni(100) the lowest structure was a rebuilt one, and not the measured overlayer. It overbound H, O, Cl and I on metals by a mean 12% of the bond to the free atom (0.41 eV in 14 cases, against a mark of 8%), and by 28% in the four with a halogen. On those 14, rev-vdW-DF2 erred by 12% and RPBE by 5%. They take the lowest calculated coverage, which can be below the measured one. In r²SCAN+rVV10, eight changes of a work function, ionisation energy or electron affinity were off by a mean 38% (0.51 eV, against a mark of 25%), and 11 of 12 measured signs were right. The largest error was 87% (2.6 eV), for O on diamond, where the search found a rebuilt layer that the real surface needn't have. No binding energy was checked on a semiconductor. Against nine measured enthalpies of reactions among main-group gases, the bare electronic energies were off by a mean 2% (0.16 eV) in r²SCAN+rVV10, 8% in RPBE, 5% in rev-vdW-DF2 and 2% in HSE06. Against four of tungsten's fluorides, which also lack spin–orbit coupling, r²SCAN+rVV10 overbound by a mean 7% (0.9 eV). Removal energies haven't been checked against measurements, and aren't etch rates. They can jump by several eV between coverages, with how well the hole heals. Of about 1,600 whose remaining atoms another calculation also reached, a fifth were over 10% lower with the rest in its lowest known form. RPBE's removal energies can be far below the others'. In one test each on Si, TiN and HfO₂, relaxing the slabs in RPBE at its own volume raised them by 1, 5 and 19% (up to 0.65 eV), which closed under a fifth of that difference. A second search, twice as hard and from another seed, ended over 0.05 eV a cell above or below the first in 3 of 78 plain overlayers, and in 33 of 76 rebuilt layers. Those 33 differed by a median 3% of the mean reaction energy (0.04 eV), and four by over 10%. On the same structures and one k-point, VASP differed from our DFT code by a mean 0.7% in both 173 reaction energies (0.01 eV) and 100 removal energies (0.03 eV). Lower structures can still have been missed. A rebuilt layer's shift of levels depends on the structure that its search ended in, which all the methods share. In 76 such layers a second search moved it by a mean 22% (0.24 eV) in r²SCAN+rVV10, and by up to 2 eV, with a change of sign. It moved 78 plain overlayers' shifts by a mean 4%, and seven of those by 0.05 to 0.5 eV.", "lowest_structure_in_r²SCAN+rVV10": "Back bonds broken in the cell: 3. Added atoms that lie beneath a neighbour: 2. Atoms other than H, N, O, S and halogens that lie over 1.2 Å from the starting places that they best match: 1 In (up to 4.1 Å; 1 lifted by over 1.5 Å, and at most 3.9) and 1 P (up to 2.7 Å; 1 lifted by over 1.5 Å, and at most 2.5). Still whole: 0 of the 9 HBr.", "reaction_energies_eV (negative is downhill)": [{"reaction": "HBr(g) → HBr(surface, split or whole)", "mean_from_the_starting_surface": {"r²SCAN+rVV10": -1.51, "RPBE": -0.92, "rev-vdW-DF2": -1.34, "HSE06": -1.25}, "methods_on_its_sign": "they agree", "mean_from_6_to_9_in_the_cell": {"r²SCAN+rVV10": -0.66, "RPBE": -0.23, "rev-vdW-DF2": -0.59, "HSE06": -0.41}}], "taking_off_an_atom": {"about": "The energy to take one atom of the surface into the gas, alone or with ligands from within 5 Å. PET-MAD-S ranked up to 12 unlike atoms that have enough within that reach, mostly with only their own and the nearest others, and DFT relaxed what the easiest of those left behind. That had no further search, so each value is an upper bound on its reaction's energy in this cell. A lone atom was taken from a modified site. Bonds and moves are net changes, since a like atom can drop into the hole. Only these products were tried.", "from_this_surface": [{"leaves_as": "InBr₃(g)", "its_unpaired_electrons_in_r²SCAN+rVV10": 0, "energy_eV": {"r²SCAN+rVV10": 1.87, "RPBE": 0.45, "rev-vdW-DF2": 1.59, "HSE06": 1.1}, "methods_on_the_sign": "they agree", "bonds_cut": {"In–P": 1}, "its_ligands": "It had 3 of its 3 ligands already.", "atoms_tried": 6, "largest_move_of_the_rest_Å": 0.46}, {"leaves_as": "PBr₃(g)", "its_unpaired_electrons_in_r²SCAN+rVV10": 0, "energy_eV": {"r²SCAN+rVV10": 5.03, "RPBE": 2.21, "rev-vdW-DF2": 3.77, "HSE06": 4.01}, "methods_on_the_sign": "they agree", "bonds_cut": {"In–Br": 3, "In–P": 3, "P–H": 1}, "net_bonds_gained_by_the_rest": {"In–H": 2}, "its_ligands": "It had none of its 3 ligands, and took 3 from other atoms.", "atoms_tried": 6, "largest_move_of_the_rest_Å": 5.16}], "from_the_starting_surface": [{"leaves_as": "In(g)", "its_unpaired_electrons_in_r²SCAN+rVV10": 1, "energy_eV": {"r²SCAN+rVV10": 5.54, "RPBE": 4.17, "rev-vdW-DF2": 4.62, "HSE06": 5.3}, "methods_on_the_sign": "they agree", "bonds_cut": {"In–P": 3}, "net_bonds_gained_by_the_rest": {"P–P": 2, "In–P": -2}, "atoms_tried": 2, "largest_move_of_the_rest_Å": 1.55, "with_the_rest_in_its_lowest_known_form": {"about": "Another calculation reached a lower structure of the remaining atoms, by taking InO off the surface with added O (1 in the cell). Getting there from this one may take several hops, which weren't calculated.", "energy_eV": {"r²SCAN+rVV10": 5.02, "RPBE": 3.9, "rev-vdW-DF2": 4.41, "HSE06": 4.75}}}]}, "the_modified_layer": {"about": "All in r²SCAN+rVV10, as means over each group. For the surface's own atoms, two numbers are the values before and after the modification. Bonds are judged by distance. A back bond joins two of the starting surface's atoms, other than H and terminal groups, and counts as broken once it's 25% longer or another atom has gone into it. ICOHP (more negative for a stronger covalent bond, and not a bond energy) and the bond order ICOBI come from our DFT code's own, still provisional projection, and compare only between bonds of the same elements. Bader's charges are left out where their basins are in doubt. Löwdin's depend on the projection, and show only trends.", "added_atoms": [{"atoms": "7 Br, bonded to 1 In", "height_over_those_Å": 1.61, "Bader_charge_e": -0.53, "Löwdin_charge_e": -0.27, "Br–In": {"length_Å": 2.501, "range_Å": [2.47, 2.57], "ICOHP_eV": -5.23, "ICOBI": 0.86}}, {"atoms": "1 Br, bonded to 2 In, with at least one of those over 0.6 Å above it", "height_over_those_Å": 0.51, "Bader_charge_e": -0.58, "Löwdin_charge_e": -0.2, "Br–In": {"length_Å": 2.742, "range_Å": [2.61, 2.88], "ICOHP_eV": -3.13, "ICOBI": 0.49}}, {"atoms": "1 Br, bonded to 1 In, with at least one of those over 0.6 Å above it", "height_over_those_Å": -2.1, "Bader_charge_e": -0.61, "Löwdin_charge_e": -0.37, "Br–In": {"length_Å": 2.577, "ICOHP_eV": -4.29, "ICOBI": 0.66}}, {"atoms": "9 H, bonded to 1 P", "height_over_those_Å": 0.9, "Bader_charge_e": -0.45, "Löwdin_charge_e": 0.09, "H–P": {"length_Å": 1.411, "ICOHP_eV": -6.55, "ICOBI": 0.94}}], "lowest_and_highest_added_atom_over_the_starting_top_Å": [-1.32, 5.06], "mean_distance_to_the_nearest_like_added_atom_Å": {"Br": 3.96, "H": 3.0}, "the_surface's_atoms": [{"atoms": "5 In, bonded to 1 Br of the added atoms", "rise_Å": 0.33, "Bader_charge_e": [0.88, 1.1], "change_of_Löwdin_charge_e": 0.02, "back_bonds_an_atom": {"before": 3.2, "kept": 3.0, "broken": 0.2}, "kept_back_bonds": {"to": "P", "length_Å": [2.522, 2.537], "ICOHP_eV": [-4.78, -4.44], "ICOBI": [0.879, 0.763]}}, {"atoms": "1 In, bonded to 2 Br of the added atoms", "rise_Å": 0.93, "Bader_charge_e": [0.87, 1.22], "change_of_Löwdin_charge_e": 0.02, "back_bonds_an_atom": {"before": 3.0, "kept": 3.0}, "kept_back_bonds": {"to": "P", "length_Å": [2.512, 2.63], "ICOHP_eV": [-4.89, -3.95], "ICOBI": [0.911, 0.682]}}, {"atoms": "1 lifted In, bonded to 3 Br of the added atoms", "rise_Å": 3.9, "Bader_charge_e": [0.87, 1.36], "change_of_Löwdin_charge_e": 0.19, "back_bonds_an_atom": {"before": 3.0, "kept": 1.0, "broken": 2.0}, "kept_back_bonds": {"to": "P", "length_Å": [2.509, 2.586], "ICOHP_eV": [-5.07, -4.0], "ICOBI": [0.967, 0.68]}}, {"atoms": "5 P, bonded to 1 H of the added atoms", "rise_Å": -0.26, "Bader_charge_e": [-0.85, -0.13], "change_of_Löwdin_charge_e": 0.2, "back_bonds_an_atom": {"before": 3.2, "kept": 3.0, "broken": 0.2}, "kept_back_bonds": {"to": "In", "length_Å": [2.534, 2.544], "ICOHP_eV": [-4.71, -4.47], "ICOBI": [0.884, 0.767]}}, {"atoms": "1 P, bonded to 2 H of the added atoms", "rise_Å": -0.22, "Bader_charge_e": [-0.82, 0.71], "change_of_Löwdin_charge_e": 0.44, "back_bonds_an_atom": {"before": 3.0, "kept": 2.0, "broken": 1.0}, "kept_back_bonds": {"to": "In", "length_Å": [2.538, 2.57], "ICOHP_eV": [-4.66, -4.34], "ICOBI": [0.889, 0.752]}}, {"atoms": "1 lifted P, bonded to 2 H of the added atoms", "rise_Å": 2.46, "Bader_charge_e": [-0.82, 0.76], "change_of_Löwdin_charge_e": 0.4, "back_bonds_an_atom": {"before": 3.0, "kept": 2.0, "broken": 1.0}, "kept_back_bonds": {"to": "In", "length_Å": [2.509, 2.6], "ICOHP_eV": [-5.07, -4.03], "ICOBI": [0.967, 0.689]}}], "broken_back_bonds_in_the_cell": 3}, "levels_eV": {"about": "The edges are the highest filled and lowest empty levels on the mesh, from the vacuum over the top face. The whole slab's are often states of its untreated back, so the upper half's take only levels with a third or more of their weight above about the starting slab's middle, and can jump by 1 eV or more as a level crosses that share. They are a thin slab's, which may be surface states, and aren't the bulk's ionisation energy or electron affinity.", "edges": {"r²SCAN+rVV10": {"before": {"whole_slab": [-5.41, -4.01], "upper_half": [-5.41, -4.01]}, "after": {"whole_slab": [-7.0, -5.41], "upper_half": [-7.23, -5.41]}}, "HSE06": {"before": {"whole_slab": [-5.6, -3.83], "upper_half": [-5.6, -3.83]}, "after": {"whole_slab": [-7.28, -5.31], "upper_half": [-7.54, -5.31]}}}, "rise_of_the_vacuum_level_over_the_held_atoms'_potential": {"r²SCAN+rVV10": 1.53, "RPBE": 1.54, "rev-vdW-DF2": 1.48, "HSE06": 1.62}}, "other_structures": {"others_that_r²SCAN+rVV10_relaxed_to_within_0.01_to_0.2_eV_a_cell": 3}, "structure": {"about": "Relaxed in r²SCAN+rVV10, in Cartesian Å, and without its 35 deepest atoms.", "cell": [[12.486, 0.0, 0.0], [0.0, 11.772, 0.0], [0.0, 0.0, 28.0]], "added": ["Br 6.93 9.74 15.84", "Br 9.37 1.16 14.38", "H 4.45 0.73 14.29", "H 5.67 2.18 13.23", "Br 4.00 4.34 12.61", "Br 12.42 10.09 12.58", "Br 12.43 4.19 12.53", "Br 8.26 4.19 12.52", "Br 3.95 9.53 12.41", "Br 8.20 10.00 11.93", "H 10.42 2.30 11.70", "H 6.19 8.03 11.64", "H 2.00 2.27 11.63", "H 10.45 8.04 11.63", "H 1.93 7.98 11.62", "H 9.35 0.67 10.73", "Br 6.58 1.32 10.16", "H 8.34 10.98 9.46"], "others": ["In 7.50 11.32 14.03", "P 5.38 0.80 13.23", "In 4.23 11.70 11.06", "In 0.04 11.69 10.67", "In 8.27 5.81 10.63", "In 4.10 5.83 10.61", "P 10.50 1.48 10.56", "P 2.14 1.35 10.56", "In 12.44 5.73 10.55", "P 10.38 7.22 10.49", "P 6.20 7.23 10.48", "P 1.99 7.21 10.44", "P 4.18 10.42 8.68", "P 0.01 10.31 8.52", "In 2.13 8.89 8.51", "In 6.16 8.84 8.50", "P 4.12 4.40 8.49", "In 10.47 8.78 8.47", "In 2.09 2.86 8.47", "P 8.33 4.45 8.46", "P 12.48 4.32 8.45", "In 10.36 2.93 8.43", "P 8.34 10.17 8.31", "In 6.24 3.06 8.25", "In 4.15 11.71 6.48"]}, "beyond_DFT": {"method": "The RPA is exact exchange and the random-phase approximation's correlation on PBEsol's orbitals, in our DFT code, as single points without spin on the r²SCAN+rVV10 structures, and rSE adds renormalised single excitations. The slabs have one shifted k-point, or 2×2 where that needed a large correction, and 10 Å or more of vacuum, and the response a cutoff of 200 eV, with our DFT code's own corrections for the mesh and that cutoff. A 2×2 mesh moved three such energies by at most 2%, and six with large corrections by 1 to 22% (about 0.02 eV at most). 400 eV moved three on Si(100) by about 1%. These values haven't been checked against measurements.", "k_mesh": "1×1", "reaction": "HBr(g) → HBr(surface, split or whole)", "mean_from_the_starting_surface_eV": {"RPA": -1.33, "RPA+rSE": -1.47}}, "run_times": ["r²SCAN+rVV10 relaxation of the starting surface in our DFT code, with other functionals' single points (60 atoms): 1,436 s on 16 vCPUs (AMD EPYC 9755).", "r²SCAN+rVV10 relaxations of a gas in our DFT code, with other functionals' single points, 4 runs (1 to 4 atoms): 99 to 690 s each on 8 vCPUs (AMD EPYC).", "relaxations with the treatment undone, on the learned potential PET-MAD-S (1.6): 33 s on 16 vCPUs (AMD EPYC).", "r²SCAN+rVV10 relaxations of the surfaces that products leave behind, in our DFT code, with other functionals' single points, 2 runs (59 to 74 atoms): 1,957 to 3,367 s each on 16 vCPUs (AMD EPYC).", "HSE06 single points in our DFT code, from r²SCAN+rVV10's states (59 atoms): 3,872 s on 32 vCPUs (AMD EPYC 9755).", "basin hopping on the learned potentials PET-MAD-XS and PET-MAD-S (1.6), 3 runs (78 atoms): 1,215 to 1,879 s each on 16 vCPUs (AMD EPYC, Intel Xeon).", "random changes to structures, with no calculation: 4 s on 4 vCPUs (Intel Xeon).", "relaxations with a learned potential, and not DFT, 4 runs (78 atoms): 1 to 27 s each on one shared H100.", "r²SCAN+rVV10 relaxations of a coverage's candidates in our DFT code, with other functionals' single points (78 atoms): 7,057 s on 16 vCPUs (AMD EPYC).", "HSE06 single points in our DFT code, from r²SCAN+rVV10's states (78 atoms): 119 s on one H100.", "the RPA on PBEsol's orbitals, in our DFT code, 2 runs (60 to 78 atoms): 69 to 76 s each on one H100.", "the RPA on PBEsol's orbitals, in our DFT code (2 atoms): 13 s on one H200."]}